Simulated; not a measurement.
{"formula": "SmZn3P3", "space_group": "P6_3/mmc", "property": "electronic permittivity and Born charges", "method": {"name": "HSE06 perturbation theory, with the ions held, on the structure from r²SCAN", "program": "our DFT code", "known_error": "In our tests of HSE06 on 19 crystals without moments, the electronic permittivity was typically 2% from the measured one, and at worst 35% too low, but no tested crystal had 4f in the core."}, "notes": ["The indices and the reflectance, at normal incidence, hold well below the gap and above the vibrations, and the polarisability is by Clausius and Mossotti's relation. A single permittivity is a mean over directions, and the single index and the reflectance follow from the mean electronic permittivity. The principal indices are listed lowest first, and the birefringence is their spread.", "Tensors have x along a and y in the plane of a and b, and a Born tensor is that of the atom at its site's listed position, with a row for each direction of the field. An element's sites are numbered in the structure's order.", "The structure's stability wasn't tested in HSE06.", "The remaining notes are on the crystal's structure and ground state.", "Sm is calculated as trivalent, with its 4f electrons held in the core, so their moment and levels are left out. Its PAW file is pslibrary's, regenerated with an added f projector that was set by agreement with VASP.", "Sm's empty 4f level may really lie below the conduction band, and narrow the gap."], "caution": "Some of these results are doubtful; see the notes after them.", "structure": {"cell": {"a": 4.001, "c": 19.919}, "sites": [["Sm", "2a", 0, 0, 0], ["Zn", "2c", "1/3", "2/3", 0.25], ["Zn", "4f", "1/3", "2/3", 0.6296], ["P", "2d", "1/3", "2/3", 0.75], ["P", "4f", "1/3", "2/3", 0.087]], "relaxed_in": "r²SCAN", "starting_structure": "a calculated one from the Materials Project"}, "values": {"electronic_permittivity": 11.3, "refractive_index": 3.36, "principal_refractive_indices": [3.34, 3.34, 3.396], "birefringence": 0.056, "reflectance_below_the_gap": 0.293, "electronic_polarisability_Å3_per_formula_unit": 25.5, "electronic_permittivity_tensor": [[11.2, 0, 0], [0, 11.2, 0], [0, 0, 11.5]], "born_charges_e": [{"site": "Sm", "mean": 4.06, "tensor": [[4.28, 0, 0], [0, 4.28, 0], [0, 0, 3.62]]}, {"site": "Zn1", "mean": 1.79, "tensor": [[1.88, 0, 0], [0, 1.88, 0], [0, 0, 1.6]]}, {"site": "Zn2", "mean": 2.09, "tensor": [[1.8, 0, 0], [0, 1.8, 0], [0, 0, 2.66]]}, {"site": "P1", "mean": -2.75, "tensor": [[-2.06, 0, 0], [0, -2.06, 0], [0, 0, -4.14]]}, {"site": "P2", "mean": -3.64, "tensor": [[-3.85, 0, 0], [0, -3.85, 0], [0, 0, -3.2]]}]}, "ground_state": {"method": "r²SCAN", "program": "our DFT code", "energy_above_hull_meV_per_atom": 0, "magnetic_order_without_4f_moments": "none"}, "notes_on_the_results": {"notes": ["Where the gap without exact exchange is narrow or closed, as it is here, HSE06's electronic permittivity can be far off.", "The remaining notes are on the crystal's structure and ground state.", "In r²SCAN, a gap as narrow as this crystal's is often half the real one, or less."]}, "run_times": {"this_property": ["Our DFT code, HSE06 single point (14 atoms, 72 k-points): 1.7 min on 16 vCPUs (AMD EPYC).", "Our DFT code, HSE06 DFPT permittivity and Born charges with their ground state (14 atoms, 72 k-points, 1,024-point k-mesh for the field's response in a reduced basis, 9-point k-mesh for the exact exchange in that response): 23 min on 32 vCPUs (Intel Xeon).", "Together these used 13 vCPU-hours."]}}